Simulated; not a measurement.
{"guest": "O", "face": "NiAl(110)", "about": "O on the face and between the atoms under it. That bears on whether it gathers at the face of a growing film of NiAl, or is buried in it. The face was cut from the crystal with a = 2.88 Å, with Al and Ni outermost.", "coverage": "4 O atoms in the cell, or 5.7 on each nm². One goes under the face while the others stay on their sites.", "method": "Plane-wave PAW DFT in VASP 6.6.1, with its usual datasets at 450 eV. rev-vdW-DF2 made the structures, from the proposals of the learned potential PET-MAD. RPBE, BEEF-vdW and r²SCAN+rVV10 are single points on those, with all lengths scaled to each one's own lattice. The face is an ideal one, in a small cell with no other defect, and energies are electronic unless they say otherwise. The slab is Al36Ni36, 10.3 Å thick with its lowest 24 atoms held, in a cell of 0.70 nm² by 23.7 Å. Its k-mesh is 3×3 for structures and 4×4 shifted for energies, which are extrapolated from a Gaussian smearing of 0.2 eV, and have a dipole correction. The slab's runs have no spin, and each state was tested for a magnet from one start in rev-vdW-DF2. Against rev-vdW-DF2's, lengths are +1.3% in RPBE, +0.7% in BEEF-vdW, -0.7% in r²SCAN+rVV10. A depth is measured from the surface that a ball of radius 4 Å traces as it rolls over the film's nuclei. An atom is on the face where that is negative, shallow down to 2.15 Å, and deep from there to 4.3 Å.", "search": "PET-MAD relaxed 64 layers on the lone atom's sites, and DFT 3 of them. The layer is the lowest whose atoms all stay apart and on the face. The atom that goes under is PET-MAD's most weakly bound, among those whose removal moves no other by over 0.9 Å, if there are any. PET-MAD relaxed 480 starts of that atom, on the face and under it, and found 89 minima that leave the other atoms on their sites. DFT relaxed the lowest few of each zone, and also started in up to three shallow holes where PET-MAD has no minimum. A zone's state is the lowest that ended there. Any structure in which whole planes of the film had slid was set aside, even if lower, since these values are for the unfaulted film. PET-MAD then tried 96 bands between near minima, and 48 pushes of the atom. A top is the highest saddle that DFT converged on the lowest route that was found between two states, and was followed down on both sides. A route may begin at any site on the face whose depth is less than −0.8 Å, since moves along the face are taken to be easier. A lower state or route may exist, and a hop this near the face needn't have the bulk's barrier. Last, as a test, each buried state with a film atom over 0.6 Å off its clean site was shaken at random, by about 0.08 Å an atom, and relaxed again. One such shake can miss an unstable state.", "known_errors": ["Our check against measurements, mostly quoted ones, had only lone atoms in pure metals, with no halogen and only two on a lattice site. It added the interstitials' zero-point energies. For the deepest H's energy against the enthalpy of solution in the bulk, in 14 cases (H), rev-vdW-DF2 was off by a mean 0.11 eV (24% of their mean size), and by 21% in the changes between them, which met our mark. The first figure is 42% in RPBE, 52% in BEEF-vdW and 23% in r²SCAN+rVV10. For the face's state against the deepest, beside the enthalpy of segregation, in 15 cases (C, S, Si and H), rev-vdW-DF2 was off by a mean 0.29 eV (23% of their mean size), and by 56% in the changes between them, which missed our mark. The first figure is 25% in RPBE, 25% in BEEF-vdW and 30% in r²SCAN+rVV10. Those on a lattice site were off by 0.70 eV (50%) and 0.75 eV (79%), against measurements that we had marked beforehand as weak.", "For the barriers against measured ones, most of which are of diffusion in the bulk and were set beside the inner hop's, in 15 cases (C, H, N and O), rev-vdW-DF2 was off by a mean 0.24 eV (18% of their mean size), and by 34% in the changes between them, which missed our mark. The first figure is 17% in RPBE, 19% in BEEF-vdW and 19% in r²SCAN+rVV10.", "In random samples, the differences between a case's states and tops moved by a mean 0.01 eV (1% of their mean size) and at most 0.10 eV, in 174 cases, with two more k-points each way in rev-vdW-DF2. Lone atoms' formation energies then moved by a mean 0.01 eV (1% of their mean size) and at most 0.14 eV, in 171 cases. The Bader charges' grid wasn't tested.", "Our DFT code, a second code with its own datasets, differed on the energies between states and tops by a mean 0.02 eV (1% of their mean size) and at most 0.14 eV, in 122 cases, and in r²SCAN+rVV10 by a mean 0.02 eV (1% of their mean size) and at most 0.15 eV, in 122 cases. It didn't repeat the formation energies.", "On lattice sites, a larger slab moved those differences in rev-vdW-DF2 by a mean 0.11 eV (13% of their mean size) and at most 0.53 eV, in 18 cases, and the formation energies by a mean 0.09 eV (5% of their mean size) and at most 0.59 eV, in 20 cases.", "Between the atoms, a larger slab moved those differences in rev-vdW-DF2 by a mean 0.08 eV (4% of their mean size) and at most 0.37 eV, in 9 cases, and the formation energies by a mean 0.05 eV (4% of their mean size) and at most 0.20 eV, in 9 cases.", "With three times the starts, on the same potential, 1 of 119 states and 1 of 15 tops were new or over 0.05 eV lower."], "states": {"on the face": {"mean_formation_energy_eV": {"from": "H2O less H2, in the gas", "rev-vdW-DF2": -1.09, "RPBE": -0.68, "BEEF-vdW": -0.99, "r²SCAN+rVV10": -1.13, "range": "0.45 eV, 46% of their mean size", "signs": "agree"}, "in_rev-vdW-DF2": {"depth_Å": -1.21, "height_over_the_clean_face's_outermost_atoms_Å": 1.07, "nearest_neighbours_Å": {"Al": [1.77, 1.77], "Ni": [2.01]}, "nearest_other_guest_Å": 2.88, "bader_charge_e": -1.47, "largest_move_of_a_film_atom_Å": 0.35, "strain_energy_of_the_film_without_its_guests_on_the_structures_mesh_eV": 1.11, "wavenumbers_cm-1": "302 469 636", "it_and_its_neighbours_Å": "O 0.00 0.00 1.07; Al -1.12 1.15 0.32; Al -0.18 -1.60 0.32; Ni 1.41 0.50 -0.27; O 2.88 1.02 1.04; O -0.82 2.78 0.99; O 1.10 -2.66 0.99"}}, "shallow": {"energy_over_that_on_the_face_eV": {"rev-vdW-DF2": 1.31, "RPBE": 1.56, "BEEF-vdW": 1.48, "r²SCAN+rVV10": 1.48, "range": "0.25 eV, 17% of their mean size", "signs": "agree"}, "in_rev-vdW-DF2": {"depth_Å": 1.18, "height_over_the_clean_face's_outermost_atoms_Å": -1.19, "nearest_neighbours_Å": {"Al": [1.8, 1.84], "Ni": [2.01, 2.01]}, "nearest_other_guest_Å": 2.71, "bader_charge_e": -1.44, "largest_move_of_a_film_atom_Å": 0.52, "strain_energy_of_the_film_without_its_guests_on_the_structures_mesh_eV": 1.66, "wavenumbers_cm-1": "345 369 629", "it_and_its_neighbours_Å": "O 0.00 0.00 -1.19; Al 1.45 0.52 -2.12; Al -0.63 -0.23 0.52; Ni -1.20 1.29 -2.16; Ni -0.07 -1.74 -2.19; O 1.27 5.01 1.06; O 0.66 -1.38 1.06; O -0.38 1.47 1.05"}}, "deep": {"energy_over_that_on_the_face_eV": {"rev-vdW-DF2": 2.1, "RPBE": 2.35, "BEEF-vdW": 2.36, "r²SCAN+rVV10": 2.45, "range": "0.35 eV, 15% of their mean size", "signs": "agree"}, "in_rev-vdW-DF2": {"depth_Å": 2.46, "height_over_the_clean_face's_outermost_atoms_Å": -2.38, "nearest_neighbours_Å": {"Al": [1.86, 1.92, 1.97], "Ni": [1.97, 2.0]}, "nearest_other_guest_Å": 3.91, "bader_charge_e": -1.6, "largest_move_of_a_film_atom_Å": 0.61, "strain_energy_of_the_film_without_its_guests_on_the_structures_mesh_eV": 2.1, "wavenumbers_cm-1": "349 438 451", "it_and_its_neighbours_Å": "O 0.00 0.00 -2.38; Al 0.04 -0.03 -4.24; Al -1.78 -0.68 -2.12; Ni -0.55 1.79 -1.77; Al 1.86 0.58 -2.09; Ni 0.71 -1.77 -1.78; O 3.85 -0.26 1.06; O 0.29 1.53 1.20; O -0.69 4.32 1.14"}}}, "barriers": {"rates": "By transition-state theory for one atom, at kT/h over the highest in free energy of the top and the two states, with no tunnelling or count of equivalent paths. Only that atom vibrates, harmonically and as in rev-vdW-DF2, with modes under 50 cm⁻¹ raised to that. At a top it has the two modes across its own motion.", "°C": [200, 300, 400], "from the face to the shallow state": {"route": "PET-MAD's route has 6 saddles, of which DFT tried the highest 3.", "inward": {"barrier_eV": {"rev-vdW-DF2": 1.8, "RPBE": 1.9, "BEEF-vdW": 1.88, "r²SCAN+rVV10": 1.95, "range": "0.15 eV, 8% of their mean size"}, "rev-vdW-DF2_zero_point_change_to_the_top_eV": -0.02, "rev-vdW-DF2_prefactor_at_300_°C_per_s": "6.6e+12", "log10_rate_constant_per_s": {"rev-vdW-DF2": [-6.1, -2.8, -0.5], "RPBE": [-7.2, -3.7, -1.2], "BEEF-vdW": [-7.0, -3.5, -1.1], "r²SCAN+rVV10": [-7.7, -4.1, -1.6], "range": [1.6, 1.3, 1.1]}}, "outward": {"no_single_barrier_or_rate": "On PET-MAD the route passes a minimum 1.1 eV under this state, at a depth of -0.9 Å, from which it has to climb 0.8 eV. If it is that deep, it would hold the atom, and the top's height wouldn't give the time that this way takes.", "top_over_this_state_eV": {"rev-vdW-DF2": 0.49, "RPBE": 0.34, "BEEF-vdW": 0.39, "r²SCAN+rVV10": 0.47, "range": "0.15 eV, 36% of their mean size"}}, "top_in_rev-vdW-DF2": {"depth_Å": 0.19, "height_over_the_clean_face's_outermost_atoms_Å": -0.44, "nearest_neighbours_Å": {"Al": [1.81, 1.84], "Ni": [1.92, 2.03]}, "nearest_other_guest_Å": 2.59, "bader_charge_e": -1.44, "largest_move_of_a_film_atom_Å": 0.63, "strain_energy_of_the_film_without_its_guests_on_the_structures_mesh_eV": 1.82, "wavenumbers_cm-1": "431 641", "it_and_its_neighbours_Å": "O 0.00 0.00 -0.44; Al -1.27 -0.82 0.57; Al 0.75 0.10 -2.11; Ni 0.32 1.89 -0.26; Ni 1.40 -1.44 -0.11; O 0.72 4.70 1.15; O -0.06 -1.95 1.27; O -2.18 0.60 1.14"}, "minima_on_its_two_sides_in_rev-vdW-DF2": {"outer": {"is": "with a further guest on another site", "depth_Å": -0.94, "eV_against_the_top_on_the_structures_mesh": -1.03}, "inner": {"is": "with a further guest on another site", "depth_Å": 0.72, "eV_against_the_top_on_the_structures_mesh": -0.17}}}, "from the shallow state to the deep state": {"route": "PET-MAD's route has 7 saddles, of which DFT tried the highest 1.", "inward": {"no_single_barrier_or_rate": "In rev-vdW-DF2 on the structures' mesh, the route passes a minimum 0.57 eV under this state, at a depth of -0.9 Å, from which it has to climb 1.58 eV. That minimum would hold the atom, and the top's height wouldn't give the time that this way takes.", "top_over_this_state_eV": {"rev-vdW-DF2": 1.05, "RPBE": 1.05, "BEEF-vdW": 1.14, "r²SCAN+rVV10": 1.21, "range": "0.16 eV, 14% of their mean size"}}, "outward": {"no_single_barrier_or_rate": "In rev-vdW-DF2 on the structures' mesh, the route passes a minimum 1.32 eV under this state, at a depth of -0.9 Å, from which it has to climb 0.57 eV. That minimum would hold the atom, and the top's height wouldn't give the time that this way takes.", "top_over_this_state_eV": {"rev-vdW-DF2": 0.25, "RPBE": 0.25, "BEEF-vdW": 0.26, "r²SCAN+rVV10": 0.24, "range": "0.02 eV, 8% of their mean size"}}, "top_in_rev-vdW-DF2": {"depth_Å": 1.87, "height_over_the_clean_face's_outermost_atoms_Å": -1.92, "nearest_neighbours_Å": {"Ni": [1.91, 1.96], "Al": [1.97, 2.0, 2.11, 2.22]}, "nearest_other_guest_Å": 3.24, "bader_charge_e": -1.62, "largest_move_of_a_film_atom_Å": 0.57, "strain_energy_of_the_film_without_its_guests_on_the_structures_mesh_eV": 1.97, "wavenumbers_cm-1": "279 545", "it_and_its_neighbours_Å": "O 0.00 0.00 -1.92; Ni -0.68 1.78 -1.99; Ni 0.66 -1.84 -1.85; Al 1.88 0.55 -2.08; Al -1.86 -0.71 -2.09; Al -0.03 -0.17 0.19; Al 0.00 -0.04 -4.14; O 3.82 -0.29 1.05; O 0.17 1.42 0.98; O -0.75 4.25 1.11"}, "minima_on_its_two_sides_in_rev-vdW-DF2": {"outer": {"is": "on the face", "depth_Å": -0.2, "eV_against_the_top_on_the_structures_mesh": -0.72}, "inner": {"is": "deep", "depth_Å": 2.46, "eV_against_the_top_on_the_structures_mesh": -0.26}}}}, "doubts": ["Some of these results are doubtful; see the notes after them."], "notes_on_the_results": {"doubts": ["The state on the face isn't the lowest that was found. A structure with a further guest on another site lies 0.10 eV lower, in rev-vdW-DF2 on the structures' mesh, and such structures weren't sought for themselves."]}, "run_times": ["rev-vdW-DF2 single points on a crystal at several volumes in VASP (2 atoms): 381 s on 16 vCPUs (AMD EPYC).", "RPBE single points on a crystal at several volumes in VASP (2 atoms): 28 s on 16 vCPUs (AMD EPYC).", "BEEF-vdW single points on a crystal at several volumes in VASP (2 atoms): 385 s on 16 vCPUs (AMD EPYC).", "r²SCAN+rVV10 single points on a crystal at several volumes in VASP (2 atoms): 86 s on 16 vCPUs (AMD EPYC).", "a search with the learned potential PET-MAD, 9 runs (72 to 76 atoms): 18 to 5,302 s each on 16 vCPUs (AMD EPYC, Intel Xeon).", "rev-vdW-DF2 relaxation of a slab in VASP, with the learned potential PET-MAD choosing the steps, 18 runs (72 to 76 atoms): 535 to 2,863 s each on 16 vCPUs (AMD EPYC, Intel Xeon).", "rev-vdW-DF2 single point on a slab in VASP, with Bader's charges by critic2, 10 runs (72 to 76 atoms): 432 to 1,227 s each on 16 vCPUs (AMD EPYC, Intel Xeon).", "RPBE, BEEF-vdW and r²SCAN+rVV10 single points on a slab in VASP, 6 runs (72 to 76 atoms): 2,092 to 5,400 s each on 16 vCPUs (AMD EPYC, Intel Xeon).", "rev-vdW-DF2 test for spin in VASP (72 atoms): 1,270 s on 16 vCPUs (AMD EPYC).", "rev-vdW-DF2 test for spin, force constants of a guest, and single point without it in VASP, 5 runs (76 atoms): 1,908 to 4,061 s each on 16 vCPUs (AMD EPYC, Intel Xeon).", "rev-vdW-DF2 search for a saddle in VASP, with the learned potential PET-MAD choosing the steps, 4 runs (76 atoms): 1,110 to 1,645 s each on 16 vCPUs (AMD EPYC).", "rev-vdW-DF2 band between two minima in VASP, with the learned potential PET-MAD choosing the steps, 2 runs (76 atoms): 6,799 to 14,748 s each on 32 vCPUs (AMD EPYC, Intel Xeon).", "rev-vdW-DF2 relaxations from a saddle's two sides in VASP, with the learned potential PET-MAD choosing the steps, 2 runs (76 atoms): 3,635 to 3,691 s each on 16 vCPUs (AMD EPYC, Intel Xeon).", "rev-vdW-DF2 relaxation of a molecule, and its single points in four functionals, in VASP, 2 runs (2 to 3 atoms): 132 to 209 s each on 16 vCPUs (AMD EPYC)."]}